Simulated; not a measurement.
{"formula": "Y4PdAl12", "space_group": "Im-3m", "property": "optical response and colour of a metal", "method": {"name": "r²SCAN", "program": "dft", "known_error": "In our tests on 21 metals, its reflectance near 633 nm missed the measured one by 4 percentage points in the median, but by 19 to 28 in copper, TiN and AuAl₂, and in an earlier test by 38 in VN."}, "notes": ["The spectrum is that of independent particles, without local fields or spin–orbit coupling. The free electrons' damping isn't calculated, but taken as 0.1 eV. The transitions between bands are smeared by 0.1 eV, and their lifetimes, which would smooth peaks and dips, are left out.", "A reflectance is a flat surface's at normal incidence, and the colour is that of its mirror reflection in daylight. They and ε are means over polarisations. The film is free-standing and has that mean ε, and the sunlight is AM1.5G. The sphere is far smaller than the wavelength, and a value for a range is a mean over photon energy. The dip is the lowest clear local minimum from 390 to 750 nm, and its place is only rough.", "The lowest plasmon is taken as the first energy at which ε₁ rises through zero with an ε₂ under 2, or under 5 if that zero is sharp. The strongest peak of energy loss can lie far higher. Over 8 eV ε₁ often grazes zero, so the plasmon can be many eV wide, and another zero could have counted. Its energy hasn't been tested against measurement."], "values": {"unscreened_plasma_energy_of_free_electrons_eV": 3.1, "lowest_plasmon_eV": 15.01, "interband_onset_eV": null, "reflectance_percent": {"450 nm": 58, "550 nm": 58, "633 nm": 57, "650 nm": 57}, "permittivity_at_633_nm": {"ε1": 0.61, "ε2": 25}, "dip_in_reflectance": {"wavelength_nm": 420, "reflectance_percent": 56}, "interband_ε2": {"0.5 eV": 97, "0.75 eV": 57, "1 eV": 43, "1.25 eV": 33, "1.5 eV": 28, "2 eV": 25, "3 eV": 19, "5 eV": 8.2}, "colour_CIELAB": {"L*": 81, "a*": 0, "b*": 0, "C*": 0}, "sunlight_absorbed_by_an_opaque_piece_percent": 38, "daylight_through_a_10_nm_film_percent": 18, "absorption_of_a_small_sphere_in_water_um2_per_um3": {"400 to 700 nm": 12, "700 to 1350 nm": 4.4}, "mean_interband_ε2_from_800_to_2500_nm": 46}, "structure": {"cell": {"a": 8.625}, "sites": [["Y", "8c", 0.25, 0.25, 0.25], ["Pd", "2a", 0, 0, 0], ["Al", "12d", 0.25, 0, 0.5], ["Al", "12e", 0.2925, 0, 0]], "relaxed_in": "r²SCAN", "starting_structure": "a calculated one from the Alexandria database"}, "ground_state": {"method": "r²SCAN", "program": "dft", "energy_above_hull_meV_per_atom": 7, "magnetic_order": "none"}, "notes_on_the_results": {"notes": ["The mean ε₁ first rises through zero at 1.42 eV, but with an ε₂ of 28 that is too damped to count as a plasmon. The lowest zero that is sharp, or has little loss, is the plasmon at 15.01 eV.", "The mean ε₂ of the transitions between bands is already over 1 at 0.3 eV, the lowest energy that is looked at, so no onset is given. A clear window, in which it stays under 1 just above the plasmon, is looked for only where the plasmon lies under 5 eV.", "The absorption of a small sphere of it in water has no strong, clear peak between 0.5 and 5 eV, but rises to 62 μm² per μm³ by 5 eV. The sphere's plasmon needs ε₁ near −3.5 and a small ε₂."]}, "run_times": {"this_property": ["r²SCAN single point with independent-particle optics (17 atoms, 6×6×6 k-mesh, 168 bands, k·p interpolation between the k-points): 70 s on 4 vCPUs (AMD EPYC)."]}}